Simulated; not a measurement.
{"formula": "SiC", "space_group": "F-43m", "property": "sound speeds, the Debye temperature, and rough estimates of the thermal conductivity", "method": {"name": "Christoffel's equation for sound, starting from the crystal as relaxed in optB86b-vdW", "program": "VASP 6.6.1", "run_in": "optB86b-vdW", "by_quantity": ["Debye temperature, longitudinal speed of sound, transverse speed of sound: optB86b-vdW, from the elastic constants"], "in_general": "The elastic constants, from strained cells in the ground state's own method, give the speeds and the Debye temperature. Cahill's model gives the conductivity of a glass, and Slack's formula a rough one for the crystal, with no scattering calculated and the anharmonicity guessed from Poisson's ratio. In our test on 51 measured crystals, with r²SCAN's elastic constants, Slack's was typically off by a factor of 2.6, either way. The ground state's own program gives the stresses. Our own scripts fit the elastic constants to them, and apply the published formulas."}, "values": {"longitudinal_sound_speed_of_a_polycrystal_in_km/s": 12.08, "shear_sound_speed_of_a_polycrystal_in_km/s": 7.68, "Debye_mean_of_the_sound_speeds_in_km/s": 8.36, "highest_sound_speed_in_any_direction_in_km/s": 13.0, "lowest_sound_speed_in_any_direction_in_km/s": 6.34, "acoustic_impedance_of_a_polycrystal_in_MRayl": 38.5, "Debye_temperature_from_the_elastic_constants_in_K": 1138, "least_lattice_thermal_conductivity_at_300_K_by_Cahill's_model_in_W/(m_K)": 1.71, "lattice_thermal_conductivity_at_300_K_by_Slack's_formula_in_W/(m_K)": 344.0}, "structure": {"cell": {"a": 4.374}, "sites": [["Si", "4a", 0, 0, 0], ["C", "4c", 0.25, 0.25, 0.25]], "relaxed_in": "optB86b-vdW", "starting_structure": "a measured one from the Crystallography Open Database"}, "notes_on_the_results": {"notes": ["Sound, from the elastic constants by VASP's optB86b-vdW: in a polycrystal 12.08 km/s lengthwise and 7.68 in shear, from a bulk modulus of 215 GPa, a shear modulus of 188 GPa and a density of 3.18 g/cm³. Its acoustic impedance is 38.5 MRayl.", "The three waves' speeds in km/s are 11.00, 8.73 and 8.73 along a. Over all directions they range from 6.34 to 13.00.", "Debye temperature: 1138 K, from a mean speed of 8.36 km/s, which is over the single crystal's directions and weights the slowest waves most.", "Cahill's model gives 1.71 W/(m K) at 300 K for the conductivity that its lattice would have as a glass, which is roughly the least that it could have.", "Slack's formula gives 340 W/(m K) at 300 K, for 2 atoms in the primitive cell and a Grüneisen parameter of 1.15, which is only guessed from Poisson's ratio, 0.16. No scattering of phonons was calculated."]}, "run_times": {"this_calculation": ["The learned potential PET-OMat, finite-difference Hessian to precondition DFT's relaxation, 2 runs (2 atoms): 8 to 9 s each on 4 vCPUs (AMD EPYC).", "VASP, optB86b-vdW relaxation in a fixed cell for the elastic constants, 2 runs (2 atoms, 10×10×10 k-mesh, 2 steps): 24 to 29 s each on 16 vCPUs.", "Together these used 15 vCPU-minutes."]}}